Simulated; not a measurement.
{"formula": "FePO4", "space_group": "Pnma", "property": "band gap and magnetic moments under pressure", "method": {"name": "r²SCAN+U (U = 2.5 eV on Fe), from cells of slightly less and more volume with the shape and atoms relaxed, at 0 K", "program": "dft", "known_error": "In our tests of r²SCAN on nine mostly stiff crystals without moments, the gap's dE/d ln V was on average 1.0 eV from the measured one and its dE/dP 7 meV per GPa, though a soft crystal's error per GPa can be many times that, and those tests say nothing of a magnet's slopes."}, "notes": ["The remaining notes are on the crystal's structure and ground state.", "In our tests on oxides, the gap in r²SCAN with a U missed measured ones by 0.5 eV on average, and was about as often too wide as too narrow.", "r²SCAN+U can choose the wrong magnetic order, or give one to a crystal that really has none."], "caution": "Some of these results are doubtful; see the notes after them.", "structure": {"cell": {"a": 9.852, "b": 5.815, "c": 4.807}, "sites": [["Fe", "4c", 0.2258, 0.25, 0.0437], ["P", "4c", 0.4055, 0.25, 0.5964], ["O", "4c", 0.0561, 0.25, 0.8407], ["O", "4c", 0.3811, 0.25, 0.2858], ["O", "8d", 0.1692, 0.5452, 0.2435]], "relaxed_in": "r²SCAN+U (U = 2.5 eV on Fe)", "starting_structure": "a measured one from the Crystallography Open Database"}, "values": {"gap_slope_with_pressure_meV_per_GPa": -14.1, "gap_slope_with_log_volume_eV": 0.85, "least_direct_gap_slope_with_log_volume_eV": null, "log_moment_slope_with_log_volume": 0.04, "hydrostatic_bulk_modulus_GPa": 60.3}, "measured": ["Measured on FePO4 (P3121): bulk modulus 24.2 GPa (high-pressure neutron powder diffraction)."], "ground_state": {"method": "r²SCAN+U", "program": "dft", "energy_above_hull_meV_per_atom": 0, "band_gap_eV": 2.75, "magnetic_order": "antiferromagnetic"}, "notes_on_the_results": {"notes": ["With 2% less and more volume (steps of 0.02 in ln V), and the shape and atoms relaxed, in the same magnetic order, the pressure changes by +1.22 and −1.19 GPa, which is a bulk modulus of 60.3 GPa. Each 1% of volume changes a by 0.26%, b by 0.39% and c by 0.35%.", "The r²SCAN+U gap changes by −19 meV when squeezed and by +15 meV when stretched, so dE/d ln V is 0.85 eV and dE/dP is −14.1 meV per GPa.", "The least direct gap changes by −8 meV when squeezed and by −2 meV when stretched. Those make no single slope. The squeezed side alone gives a dE/d ln V of 0.42 eV and the stretched side −0.12, and neither counts as a result.", "The integral of the spin density's size, which is 0.79 μB per atom, changes by −0.07% when squeezed and by +0.08% when stretched, so d ln m/d ln V is 0.04.", "A slope of under 1 eV in the volume is within the method's error, so even its sign is unsure."]}, "run_times": {"this_property": ["r²SCAN+U relaxation in a fixed cell, 6 runs (24 atoms, 144 k-points, spin-polarised): from 48 s (2 steps) to 2.0 min (5 steps) on 16 vCPUs (AMD EPYC), summing to 7.3 min.", "r²SCAN+U single point with band energies, 3 runs (24 atoms, 144 k-points, bands at 72 k-points, spin-polarised): 47 to 54 s each on 16 vCPUs (AMD EPYC), summing to 2.6 min.", "Together these used 2.6 vCPU-hours."]}}